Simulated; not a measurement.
{"series": "The ions of Mn(EtCp)X, in the gas", "what_changes": "the ligand X", "about": "These values are gathered from the members' own records, and the series may have further members that aren't given here. A pair of members is compared in the methods that have both. The methods disagree on it if two put it in opposite orders, each by more than any stated margin, and it's otherwise too close to tell if one is within that margin. Signs are counted likewise. A percentage is null where the mean size is within the margin. Agreement between methods doesn't show that they're right.", "quantities": [{"quantity": "the vertical ionisation energy, in eV", "methods_and_checks": ["Single points in PySCF, in a triple-zeta basis with diffuse functions (quadruple zeta for CCSD(T)), on ωB97X-D3(BJ) structures, with a shared spin–orbit shift and, unless the value is vertical, zero-point energy. A member may never have been made. The check that follows covers only the members that are marked as within it. On 24 measured vertical ionisation energies of transition metals' compounds (d⁰ and d¹⁰ halides and oxides, metallocenes and two carbonyls), ωB97M-V is off by a mean of 0.22 eV (2.3%), which passes the limit of 5% that was set beforehand, as do its trends."], "members": [{"member": "Mn(EtCp)2 (X = EtCp, ethylcyclopentadienyl)", "note": "It's within the check. The methods disagree on the spin of Mn(EtCp)2: the sextet is lower in PBE0-D3(BJ) and B2GP-PLYP-D3(BJ), by up to 0.19 eV. The relaxed Mn(EtCp)2 is taken as the doublet in every method. ωB97M-V lies 0.38 eV outside the other functionals' range for this value, so the main value is unsure. In smaller compounds of transition metals where it did so, CCSD(T) usually lay towards the others.", "ωB97M-V": 6.01, "PBE0-D3(BJ)": 5.63, "r²SCAN-D4": 5.54, "B2GP-PLYP-D3(BJ)": 5.51}, {"member": "Mn(EtCp)(OH) (X = OH, hydroxo)", "note": "In ωB97M-V, Mn(EtCp)(OH)⁺ at the neutral's structure is a mixture of spins (⟨S²⟩ is 6.62, against 6.00 for a pure quintet), and no energy is corrected for that.", "ωB97M-V": 7.76, "PBE0-D3(BJ)": 7.62, "r²SCAN-D4": 7.34, "B2GP-PLYP-D3(BJ)": 7.9}], "agreement": {"margin": 0.05, "all methods": {"on_each_member's_sign": {"agree": 2, "disagree": 0}, "on_each_pair's_order": {"agree": 1, "disagree": 0}}, "PBE0-D3(BJ) against ωB97M-V": {"on_each_member's_sign": {"agree": 2, "disagree": 0}, "on_each_pair's_order": {"agree": 1, "disagree": 0}, "mean_difference": -0.26, "mean_absolute_difference_as_percent_of_the_mean_size": 3.8, "mean_absolute_difference_in_changes_between_members_as_percent_of_their_mean_size": 13.7}, "r²SCAN-D4 against ωB97M-V": {"on_each_member's_sign": {"agree": 2, "disagree": 0}, "on_each_pair's_order": {"agree": 1, "disagree": 0}, "mean_difference": -0.445, "mean_absolute_difference_as_percent_of_the_mean_size": 6.5, "mean_absolute_difference_in_changes_between_members_as_percent_of_their_mean_size": 2.9}, "B2GP-PLYP-D3(BJ) against ωB97M-V": {"on_each_member's_sign": {"agree": 2, "disagree": 0}, "on_each_pair's_order": {"agree": 1, "disagree": 0}, "mean_difference": -0.18, "mean_absolute_difference_as_percent_of_the_mean_size": 4.6, "mean_absolute_difference_in_changes_between_members_as_percent_of_their_mean_size": 36.6}}}, {"quantity": "the adiabatic ionisation energy, in eV", "methods_and_checks": ["Single points in PySCF, in a triple-zeta basis with diffuse functions (quadruple zeta for CCSD(T)), on ωB97X-D3(BJ) structures, with a shared spin–orbit shift and, unless the value is vertical, zero-point energy. A member may never have been made. Each ion has the lowest form that any start reached. Other isomers weren't searched for, and may lie lower. The check that follows covers only the members that are marked as within it. On 23 measured adiabatic ionisation energies of transition metals' compounds (small oxides, carbonyls, Cp compounds and three monofluorides), ωB97M-V is off by a mean of 0.22 eV (2.9%), which passes the limit of 5% that was set beforehand, as do its trends."], "members": [{"member": "Mn(EtCp)2 (X = EtCp, ethylcyclopentadienyl)", "note": "It's within the check. The methods disagree on the spin of Mn(EtCp)2: the sextet is lower in PBE0-D3(BJ) and B2GP-PLYP-D3(BJ), by up to 0.19 eV. The relaxed Mn(EtCp)2 is taken as the doublet in every method. ωB97M-V lies 0.38 eV outside the other functionals' range for this value, so the main value is unsure. In smaller compounds of transition metals where it did so, CCSD(T) usually lay towards the others.", "ωB97M-V": 6.01, "PBE0-D3(BJ)": 5.63, "r²SCAN-D4": 5.53, "B2GP-PLYP-D3(BJ)": 5.51}, {"member": "Mn(EtCp)(OH) (X = OH, hydroxo)", "note": "In the reference determinant of B2GP-PLYP-D3(BJ), Mn(EtCp)(OH)⁺ is a mixture of spins (⟨S²⟩ is 6.70, against 6.00 for a pure quintet), which makes B2GP-PLYP-D3(BJ) less sure.", "ωB97M-V": 7.42, "PBE0-D3(BJ)": 7.31, "r²SCAN-D4": 7.01, "B2GP-PLYP-D3(BJ)": 7.66}], "agreement": {"margin": 0.05, "all methods": {"on_each_member's_sign": {"agree": 2, "disagree": 0}, "on_each_pair's_order": {"agree": 1, "disagree": 0}}, "PBE0-D3(BJ) against ωB97M-V": {"on_each_member's_sign": {"agree": 2, "disagree": 0}, "on_each_pair's_order": {"agree": 1, "disagree": 0}, "mean_difference": -0.245, "mean_absolute_difference_as_percent_of_the_mean_size": 3.6, "mean_absolute_difference_in_changes_between_members_as_percent_of_their_mean_size": 19.1}, "r²SCAN-D4 against ωB97M-V": {"on_each_member's_sign": {"agree": 2, "disagree": 0}, "on_each_pair's_order": {"agree": 1, "disagree": 0}, "mean_difference": -0.445, "mean_absolute_difference_as_percent_of_the_mean_size": 6.6, "mean_absolute_difference_in_changes_between_members_as_percent_of_their_mean_size": 5.0}, "B2GP-PLYP-D3(BJ) against ωB97M-V": {"on_each_member's_sign": {"agree": 2, "disagree": 0}, "on_each_pair's_order": {"agree": 1, "disagree": 0}, "mean_difference": -0.13, "mean_absolute_difference_as_percent_of_the_mean_size": 5.5, "mean_absolute_difference_in_changes_between_members_as_percent_of_their_mean_size": 52.5}}}, {"quantity": "the adiabatic electron affinity, in eV", "methods_and_checks": ["Single points in PySCF, in a triple-zeta basis with diffuse functions (quadruple zeta for CCSD(T)), on ωB97X-D3(BJ) structures, with a shared spin–orbit shift and, unless the value is vertical, zero-point energy. A member may never have been made. Each ion has the lowest form that any start reached. Other isomers weren't searched for, and may lie lower. The check that follows covers only the members that are marked as within it. On 36 measured adiabatic electron affinities of transition metals' compounds (mostly oxides and carbonyls, with only two halides), ωB97M-V is off by a mean of 0.20 eV (9.8%), which passes the limit of 12% that was set beforehand, as do its trends."], "members": [{"member": "Mn(EtCp)2 (X = EtCp, ethylcyclopentadienyl)", "note": "The methods disagree on the spin of Mn(EtCp)2: the sextet is lower in PBE0-D3(BJ) and B2GP-PLYP-D3(BJ), by up to 0.19 eV. The relaxed Mn(EtCp)2 is taken as the doublet in every method. The double hybrid lies 0.62 eV outside the other functionals' range for this value. Either side may be wrong, as where one determinant describes a species badly.", "ωB97M-V": 0.36, "PBE0-D3(BJ)": 0.44, "r²SCAN-D4": 0.75, "B2GP-PLYP-D3(BJ)": 1.36}, {"member": "Mn(EtCp)(OH) (X = OH, hydroxo)", "note": "In ωB97M-V, Mn(EtCp)(OH)⁻ is a mixture of spins (⟨S²⟩ is 6.51, against 6.00 for a pure quintet), and no energy is corrected for that.", "ωB97M-V": 0.4, "PBE0-D3(BJ)": 0.27, "r²SCAN-D4": 0.33, "B2GP-PLYP-D3(BJ)": 0.22}], "agreement": {"margin": 0.05, "all methods": {"on_each_member's_sign": {"agree": 2, "disagree": 0}, "on_each_pair's_order": {"agree": 0, "disagree": 0, "too_close_to_tell": 1}}, "PBE0-D3(BJ) against ωB97M-V": {"on_each_member's_sign": {"agree": 2, "disagree": 0}, "on_each_pair's_order": {"agree": 0, "disagree": 0, "too_close_to_tell": 1}, "mean_difference": -0.025, "mean_absolute_difference_as_percent_of_the_mean_size": 27.6, "mean_absolute_difference_in_changes_between_members_as_percent_of_their_mean_size": null}, "r²SCAN-D4 against ωB97M-V": {"on_each_member's_sign": {"agree": 2, "disagree": 0}, "on_each_pair's_order": {"agree": 0, "disagree": 0, "too_close_to_tell": 1}, "mean_difference": 0.16, "mean_absolute_difference_as_percent_of_the_mean_size": 60.5, "mean_absolute_difference_in_changes_between_members_as_percent_of_their_mean_size": null}, "B2GP-PLYP-D3(BJ) against ωB97M-V": {"on_each_member's_sign": {"agree": 2, "disagree": 0}, "on_each_pair's_order": {"agree": 0, "disagree": 0, "too_close_to_tell": 1}, "mean_difference": 0.41, "mean_absolute_difference_as_percent_of_the_mean_size": 155.3, "mean_absolute_difference_in_changes_between_members_as_percent_of_their_mean_size": null}}}, {"quantity": "the peak of the total cross section for ionisation by electrons, in Å²", "methods_and_checks": ["The binary-encounter-Bethe (BEB) model, on PySCF's Hartree–Fock orbitals with its threshold moved to DFT's ionisation energy, or on G₀W₀'s levels from ωB97X-D3(BJ). Both have core potentials beyond Ne. On 1 measured peak cross section of a transition metal's compound, BEB on Hartree–Fock's levels is off by 0.30 Å² (2.0%), but that is too few to judge."], "members": [{"member": "Mn(EtCp)2 (X = EtCp, ethylcyclopentadienyl)", "note": "The methods disagree on the spin of Mn(EtCp)2: the sextet is lower in PBE0-D3(BJ) and B2GP-PLYP-D3(BJ), by up to 0.19 eV. The relaxed Mn(EtCp)2 is taken as the doublet in every method.", "BEB on Hartree–Fock's levels": 35.5, "BEB on G₀W₀'s levels": 41.1}, {"member": "Mn(EtCp)(OH) (X = OH, hydroxo)", "BEB on Hartree–Fock's levels": 20.4, "BEB on G₀W₀'s levels": 23.3}], "agreement": {"BEB on G₀W₀'s levels against BEB on Hartree–Fock's levels": {"on_each_member's_sign": {"agree": 2, "disagree": 0}, "on_each_pair's_order": {"agree": 1, "disagree": 0}, "mean_difference": 4.25, "mean_absolute_difference_as_percent_of_the_mean_size": 15.2, "mean_absolute_difference_in_changes_between_members_as_percent_of_their_mean_size": 17.9}}}, {"quantity": "the mean static electronic polarisability, in Å³", "methods_and_checks": ["ωB97M-V without its VV10 term, in PySCF, with all electrons in x2c-TZVPPall and diffuse functions. The polarisability is the electronic part alone, from the dipole in small static fields. The check that follows covers only the members that are marked as within it. On 16 measured polarisabilities (of hydrides, halides, three metallocenes and OsO4), ωB97M-V is off by a mean of 0.31 Å³ (3.6%), which passes the limit of 6% that was set beforehand, as do its trends."], "members": [{"member": "Mn(EtCp)2 (X = EtCp, ethylcyclopentadienyl)", "note": "The methods disagree on the spin of Mn(EtCp)2: the sextet is lower in PBE0-D3(BJ) and B2GP-PLYP-D3(BJ), by up to 0.19 eV. The relaxed Mn(EtCp)2 is taken as the doublet in every method.", "ωB97M-V": 25.4}, {"member": "Mn(EtCp)(OH) (X = OH, hydroxo)", "ωB97M-V": 16.1}]}]}